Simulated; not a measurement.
{"step": "TiCpCl3* + H* → TiCpCl2* + HCl*", "abbreviations": {"Cp": "cyclopentadienyl, C5H5"}, "face": "Al₃Ti(110)", "about": "Part of a network of reactions for the thermal atomic layer deposition of Al3Ti on itself. The slab was cut from the crystal at rev-vdW-DF2's lattice (a = 3.833, c = 8.610 Å), and is 8.1 Å thick, with its lowest 57% of atoms held and Al outermost. In rev-vdW-DF2 it had the lowest surface energy of 23 endings of 9 low-index faces that aren't polar, each in its smallest cell, at chemical potentials midway between those of the film's equilibria with its two neighbouring solids. In rev-vdW-DF2's tests of this slab with Cl, CO and an adatom, a finer k-mesh than the energies' moved an energy of adsorption by up to 0.03 eV (1.9%), a wider cell (where the site was the same) by 0.007 eV (0.5%), and more held layers by 0.07 eV (4.5%), where the percentages are of those energies' mean size.", "method": "Plane-wave PAW DFT in our DFT code. rev-vdW-DF2 made the structures and vibrations, from starts that learned potentials proposed, and r²SCAN+rVV10, optB88-vdW and RPBE are single points on those structures. optB88-vdW is close kin to rev-vdW-DF2, so their agreement shows little, and RPBE has no dispersion, so it binds large fragments too weakly. A star marks what is adsorbed. Each fragment is alone in its cell on a clean face, where a film that grows is crowded and rough. Energies are electronic, with no zero-point energy unless they say so. The slab is Al66Ti18, with its lowest 48 atoms held, in a cell of 1.40 nm² by 27.5 Å, with a dipole correction. Its k-mesh is 2×2 shifted for structures and 3×3 shifted for energies, which are extrapolated from a Gaussian smearing of 0.2 eV. Each energy had a search for lower electronic states. rev-vdW-DF2's also tested for a magnet, and the other methods have spin only where it found one. Wavenumbers are with the slab held still, so by the reduced mass the stretch of a bond to one of its atoms is too low, by up to about half where that atom is much the lighter. Reactants and products are each at their lowest found, and apart, from runs that aren't among those timed here. For a metal complex that any cycle doses, a whole silane, H2, O2, O3 and N2O, that is only among the forms in which it lands from the gas. Atoms count as bonded within 1.22 times the sum of their covalent radii plus 0.1 Å, and hollows of different stacking aren't told apart.", "search": "The learned potential PET-MAD began 36 scans and 80 guesses with the bonds half made, and refined the lowest. Another learned potential climbed from 32 copies of the lowest tops. DFT tried 1 of the lowest paths, and a lower one may exist. Moves between sites and conformers are taken to be faster than the step. One calculator jumped between all these structures, which is the likely cause of any warning on its trajectory's energy.", "known_errors": ["Against 15 barriers of small molecules on Ru, Rh, Ir and NiAl, derived from measurements (three are those of functionals that match molecular beams, one of them RPBE), the mean absolute error was 0.41 eV (46% of the mean size) in rev-vdW-DF2, 0.50 (55%) in r²SCAN+rVV10, 0.35 (39%) in optB88-vdW and 0.16 (18%) in RPBE. On average rev-vdW-DF2 put the 7 from the gas 0.56 eV (77%) too low, the 5 splittings on the surface 0.29 eV (31%) too low and the 3 recombinations 0.28 eV (22%) too high. In rev-vdW-DF2, 29 differences between them of over 0.2 eV (0.87 on average) were 58% off, and 86% had the right sign. So rev-vdW-DF2 missed our pass mark (0.2 eV and 25%, with differences under 50% off and 85% right in sign). RPBE met it. Trends between faces are barely tested. No measured case had a halogen, a precursor or a large ligand, or was on Mo or a silicide.", "In all 26 whole reactions that were checked against tabulated enthalpies (of metal halides, carbonyls and RuO₄), all four methods put the way from the gaseous precursor to the film too far uphill, by a mean 1.6 to 1.9 eV a molecule (47% to 57% of the mean size). Their spread doesn't show this error, and how it's shared among the steps is unknown.", "A random 162 steps were searched again on PET-MAD alone, about three times as hard and from another seed. In rev-vdW-DF2 its top was over 0.1 eV lower (about 14% of a typical barrier) in 24, and that much higher in 11. Only 10 of the lower ones were converged saddles that lead to the products, and those were at most 0.5 eV lower.", "As a test of the program alone, VASP made r²SCAN+rVV10 single points on the same structures for 1099 steps of smaller fragments without spin. Its barriers differed from our DFT code's by a mean 0.004 eV (0.6% of their mean size), and by at most 0.03."], "outcome": "On the lowest proposed path DFT couldn't converge this step's saddle, so the barrier is only an estimate, which may be too high or too low. The top is no stationary point: DFT relaxed it with its reacting coordinates held where PET-MAD's path was highest, and with springs on any other bond within the adsorbate that was about to part. ", "reaction_energy_eV": {"rev-vdW-DF2": 0.46, "r²SCAN+rVV10": 0.54, "optB88-vdW": 0.6, "RPBE": 0.65, "range": "0.19 eV, 34% of their mean size (0.14 eV without RPBE)", "signs": "agree"}, "in_rev-vdW-DF2": {"apart": {"TiCpCl3*": "Cl to 1 Al (×2)", "H*": "H to 2 Al and 1 Ti", "TiCpCl2*": "Ti to 4 Al and 1 Ti; Cl to 1 Al (×2)", "HCl*": "no bond to the slab"}, "at_the_top": {"bonds_to_the_slab_Å": {"Ti1–Al(s)": [3.0, 3.04, 3.13, 3.17], "Ti1–Ti(s)": [3.02], "Cl12–Al(s)": [2.32], "Cl14–Al(s)": [2.32]}, "own_bonds_Å": {"Ti1–C2": 2.37, "Ti1–C4": 2.41, "C2–C4": 1.42, "Ti1–C6": 2.42, "C4–C6": 1.43, "Ti1–C8": 2.4, "C6–C8": 1.41, "Ti1–C10": 2.37, "C2–C10": 1.42, "C8–C10": 1.42, "Ti1–Cl12": 2.48, "Ti1–Cl14": 2.49, "Cl13–H15": 1.39}, "bader_charge_e": -0.82, "bader_charges_e": {"Ti1": 1.33, "C2": -0.14, "C4": -0.2, "C6": -0.18, "C8": -0.11, "C10": -0.12, "Cl12": -0.78, "Cl13": -0.35, "Cl14": -0.78}, "work_function_eV": {"clean": 4.3, "with_it": 4.17}, "d_band_centre_of_the_bonded_atoms_when_clean_eV": 1.23, "moment_of_the_cell_μB": 0.45, "largest_move_of_a_slab_atom_Å": 0.09, "structure_Å": "Ti1 0.00 0.00 1.79; C2 1.24 -1.15 3.45; H3 2.32 -1.01 3.49; C4 0.56 -2.15 2.72; H5 1.01 -3.03 2.24; C6 -0.85 -1.96 2.92; H7 -1.64 -2.63 2.58; C8 -1.01 -0.86 3.79; H9 -1.96 -0.46 4.13; C10 0.27 -0.35 4.11; H11 0.47 0.52 4.73; Cl12 -1.73 1.70 2.31; Cl13 -1.03 -5.38 3.19; Cl14 1.60 1.82 2.34; H15 -1.50 -5.10 1.92; Ti(s) -0.04 0.12 -1.23; Al(s) -1.44 -1.98 -0.01; Al(s) 1.34 2.26 0.07; Al(s) 1.34 -1.99 -0.02; Al(s) -1.43 2.25 0.07"}}, "notes": ["TiCpCl3* is taken as it lands from the gas, with no full bond from its Ti to the slab. A form with one may be much lower, and may be the one in which it lands on another face."], "doubts": ["Some of these results are doubtful; see the notes after them."], "notes_on_the_results": {"doubts": ["TiCpCl3* has a moment in r²SCAN+rVV10 that differs from rev-vdW-DF2's by over 2 μB, so that energy may include the slab's own magnetism.", "TiCpCl2* has a moment in r²SCAN+rVV10 that differs from rev-vdW-DF2's by over 2 μB, so that energy may include the slab's own magnetism.", "The top has a moment in r²SCAN+rVV10 that differs from rev-vdW-DF2's by over 2 μB, so that energy may include the slab's own magnetism."]}, "run_times": ["a search for a fragment's poses with the learned potential PET-MAD (98 atoms): 446 s on 16 vCPUs (AMD EPYC).", "a search for a step's saddles with the learned potential PET-MAD (99 atoms): 3,274 s on 16 vCPUs (Intel Xeon).", "rev-vdW-DF2 search for a saddle and its ends in our DFT code, with the learned potential PET-MAD choosing the steps (99 atoms): 7,555 s on 16 vCPUs (Intel Xeon).", "rev-vdW-DF2 relaxation of a slab in our DFT code (84 atoms): 22 s on 16 vCPUs (AMD EPYC).", "rev-vdW-DF2 single point on a slab in our DFT code, with a search for lower electronic states, 3 runs (84 to 99 atoms): 15 to 220 s each on 16 vCPUs (AMD EPYC).", "r²SCAN+rVV10 single point on a slab in our DFT code, with a search for lower electronic states, 2 runs (84 to 99 atoms): 85 to 1,077 s each on 16 vCPUs (AMD EPYC).", "optB88-vdW single point on a slab in our DFT code, with a search for lower electronic states, 2 runs (84 to 99 atoms): 29 to 475 s each on 16 vCPUs (AMD EPYC, Intel Xeon).", "RPBE single point on a slab in our DFT code, with a search for lower electronic states, 2 runs (84 to 99 atoms): 21 to 166 s each on 16 vCPUs (AMD EPYC).", "searches for saddles and their ends with a learned potential, and not DFT (99 atoms): 25 s on one shared H100.", "rev-vdW-DF2 force constants of an adsorbate by finite differences in our DFT code, 3 runs (99 atoms): 682 to 781 s each on 16 vCPUs (AMD EPYC)."]}